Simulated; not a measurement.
{"formula": "Rh4Ir5Pt", "space_group": "C2/m", "property": "Bader charges", "method": {"name": "r²SCAN, with Bader's analysis of the density", "program": "our DFT code", "known_error": "In our tests on over 100 crystals, our DFT code's and VASP's mean charges of an element differed by 0.01 e in the median, and by about 0.3 e at most, in perchlorates, where our DFT code's match a calculation with all the electrons."}, "notes": ["A Bader charge is not an oxidation state: in a salt it's usually smaller, and in an alloy it also counts how the atoms share the space.", "Our own script averages the atoms' charges, and gives any maximum of the density on a bond between two like atoms of a non-metal or metalloid to those atoms.", "Electrons between the atoms, as in an electride, count as an atom's unless the density has a maximum there.", "The values leave out spin–orbit coupling."], "values": {"mean_charges_e": {"Rh": 0.11, "Ir": -0.04, "Pt": -0.23}, "mean_basin_volumes_Å3": {"Rh": 13.3, "Ir": 14.5, "Pt": 15.4}}, "structure": {"cell": {"a": 14.096, "b": 2.711, "c": 7.679, "beta": 105.85}, "sites": [["Rh", "4i", 0.2013, 0, 0.6014], ["Rh", "4i", 0.3994, 0, 0.1951], ["Ir", "2a", 0, 0, 0], ["Ir", "4i", 0.1997, 0, 0.0994], ["Ir", "4i", 0.3982, 0, 0.7031], ["Pt", "2c", 0, 0, 0.5]], "relaxed_in": "r²SCAN", "starting_structure": "a calculated one from the Alexandria database"}, "ground_state": {"method": "r²SCAN", "program": "our DFT code", "energy_above_hull_meV_per_atom": 18, "magnetic_order": "none"}, "run_times": {"this_property": ["Our DFT code, r²SCAN single point with Bader charges (10 atoms, 648 k-points): 19 s on 16 vCPUs (AMD EPYC)."]}}